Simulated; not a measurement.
{"material": "amorphous Sn₈₀In₁₄Si₆ oxide", "nominal_atomic_percent": {"In": 4.78, "O": 65.87, "Si": 2.05, "Sn": 27.3}, "how_its_cells_were_made": "The learned potential PET-MAD-S 1.6 cooled 6 melts of about 100 atoms (starting temperature 3500 to 3700 K) at 77 to 81 K/ps, with its pressure corrected to DFT's, to 45% of their starting temperature, and then to 300 K in a few ps. VASP, in r²SCAN+rVV10 without spin, then relaxed each glass's atoms and volume at 0 K. Springs kept the hot anions from pairing. So fast a quench leaves more disorder than a real glass has, and the composition may really crystallise or unmix.", "cells": 6, "density": {"method": "The volume that VASP's r²SCAN+rVV10 gave after the learned potential's quench.", "known_error": "It was 4% from the measured density (root mean square) in 45 oxide glasses and dense films.", "g_per_cm3": 6.3}, "thermal_conductivity": {"method": "Calculated by the harmonic theory of Allen and Feldman, in r²SCAN+rVV10 without spin, by our plane-wave PAW DFT code. That relaxed each cell's atoms again at its volume, to 0.003 eV/Å, and found its force constants by perturbation theory, at 500 eV and Γ. They were interpolated to 4×4×4 wavevectors, with the long-ranged forces of the Born charges. A mode's diffusivity sums its couplings to the others by the heat flux, and we gave that sum's delta function a Gaussian's standard deviation of 1.1 to 1.2 meV, which is four spacings of the lower half of the modes. The modes have Bose–Einstein statistics, and the structure is frozen at every temperature. Anharmonicity, the long free paths of sound waves, any electrons' heat and a film's interfaces are left out.", "known_error": "It usually reads low, and it failed its check on films. For about 55 bulk oxide glasses at room temperature, it gave a median 0.8 of the measured value, and 0.65 to 1.1 for eight in ten. About a quarter of those were measured as diffusivities, which we multiplied by our own heat capacities. For 19 oxide and nitride films the median was 0.8 too, but that range was 0.5 to 1.6, and it predicted the changes between one laboratory's films no better than assuming none. In–Zn and In–Ga–Zn oxides read 0.45 to 0.75, and no oxide of Hf or Zr could be checked. Other temperatures are nearly unchecked, and the cold values can be much lower still, as Si₃N₄'s was at 100 K.", "numerical_tests": "In tests on three to fourteen oxide cells each, other k-points, a higher cutoff or HSE06 moved the value at 300 K by under 2%. Twice the atoms moved Al₂O₃'s by 2%, and SiO₂'s by −1 ± 8%. VASP's force constants, with our own sum, agreed within 3% in two cells.", "cautions": ["Some of these results are doubtful; see the notes after them."], "at_300_k_w_per_m_k": 0.763, "its_standard_error_over_the_cells": 0.01, "by_cell_at_300_k_w_per_m_k": {"1": 0.801, "2": 0.795, "3": 0.783, "4": 0.733, "5": 0.729, "6": 0.739}, "thermal_diffusivity_at_300_k_mm2_per_s": 0.319, "by_temperature_w_per_m_k": {"100 K": 0.421, "150 K": 0.557, "200 K": 0.651, "250 K": 0.717, "300 K": 0.763, "400 K": 0.82, "500 K": 0.852, "600 K": 0.87}, "notes_on_the_results": {"cautions": ["In cell 6, some interpolated modes away from Γ are imaginary, and are left out."]}}, "minimum_thermal_conductivity": {"method": "Cahill and Pohl's formula, for comparison, with the speeds of sound from Voigt's averages of VASP's r²SCAN+rVV10 elastic constants. For those a learned potential proposed how the ions follow a strain.", "known_error": "For about 75 oxides and nitrides, the value at 300 K was a median 1.0 times the measured one, and 0.7 to 1.6 for eight in ten. Such cells' Young's moduli average about a fifth under the measured ones, so the speeds are probably a tenth low.", "longitudinal_and_transverse_speeds_km_per_s": [5.08, 2.6], "at_300_k_w_per_m_k": 0.93, "at_high_temperature_w_per_m_k": 1.0}, "thermodynamics": {"method": "Our harmonic sums over the same r²SCAN+rVV10 modes of our DFT code, at constant volume.", "known_error": "They weren't checked against measurements. They leave out anharmonicity, expansion, the glass transition and the configurational entropy.", "heat_capacity_j_per_g_k": {"100 K": 0.16, "150 K": 0.238, "200 K": 0.299, "250 K": 0.346, "300 K": 0.38, "400 K": 0.425, "500 K": 0.451, "600 K": 0.467}, "vibrational_entropy_at_300_k_j_per_k_and_mole_of_atoms": 19.8, "zero_point_energy_mev_per_atom": 69.9}, "vibrations": {"method": "Our sums over the same harmonic r²SCAN+rVV10 modes and Allen–Feldman diffusivities of our DFT code, with the cells pooled. A participation ratio is 1 where all atoms share a mode's energy equally.", "known_error": "They weren't checked against measurements. In four cells of various glasses, VASP's wavenumbers agreed within about 5 cm⁻¹ (root mean square). So small a cell describes the lowest band poorly, and overstates a localised mode's participation ratio.", "columns": ["per cent of the modes", "their mean diffusivity in mm²/s", "per cent of the conductivity at 300 K", "their mean participation ratio at Γ", "per cent of the infrared intensity at Γ, by the Born charges of every cell"], "by_wavenumber_per_cm": {"0 to 100": [8.9, 0.601, 22.2, 0.26, 1.2], "100 to 200": [19.6, 0.411, 32.5, 0.34, 5.9], "200 to 300": [17.0, 0.284, 18.1, 0.38, 13.3], "300 to 400": [11.5, 0.197, 7.6, 0.29, 15.7], "400 to 500": [12.6, 0.235, 8.6, 0.27, 20.5], "500 to 600": [10.9, 0.226, 6.0, 0.23, 17.5], "600 to 700": [9.2, 0.204, 3.7, 0.18, 12.2], "700 to 800": [6.6, 0.105, 1.1, 0.1, 5.9], "800 to 900": [1.8, 0.034, 0.1, 0.03, 2.4], "900 to 1000": [0.8, 0.03, 0.0, 0.03, 2.1], "1000 to 1100": [0.8, 0.027, 0.0, 0.02, 2.6], "1100 to 1200": [0.1, 0.042, 0.0, 0.03, 0.7]}}, "dielectric_response": {"method": "Perturbation theory in r²SCAN+rVV10 by our DFT code, on a shifted 2×2×2 mesh, with the ions' part from the harmonic modes at Γ. One soft mode can dominate that part in a cell, so these are medians over every cell.", "known_error": "These weren't themselves checked against measurements. In 356 oxide cells both constants were a median 2% above those of a method in VASP, whose static constant erred by about 25% against measured oxides. That one was 1.6 to 1.8 times too high for five of nine films with much La or Zr, and only 0.4 to 0.6 of the four highest measured constants, those of Nb₂O₅, SrTa₂O₆, LaLuO₃ and a bismuth borate.", "electronic_dielectric_constant": 4.2, "static_dielectric_constant": 14.7, "mean_born_charges_e": {"In": 3.39, "O": -2.05, "Si": 3.45, "Sn": 4.08}}, "run_times": ["r²SCAN+rVV10 relaxation, perturbation theory with a field and Allen–Feldman sums in our DFT code, 6 runs (97 to 102 atoms): 503 to 849 s each on 16 vCPUs (AMD EPYC)."]}